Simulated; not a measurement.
{"material": "amorphous Hf₀.₉Al₀.₁O₁.₆₇N₀.₁₉ on GaN", "family": "amorphous insulators on GaN and silicon carbide", "design": {"channel": "GaN", "host": "Hf", "guest": "Al", "share": 0.1, "nitrogen": 0.1}, "what": "one cell of amorphous Hf₀.₉Al₀.₁O₁.₆₇N₀.₁₉", "formula": "Al4Hf32N6O61", "method": "Quenched from the melt with the learned potential PET-MAD, which also gave the vibrations, and relaxed with its cell in r²SCAN (our DFT code). The gap with vibrations is from one snapshot, so its difference from the gap at rest is noisy. A gap is at Γ. It passes over one filled level for every 20 anions, and up to as many empty ones that are spread over fewer than ten atoms. The optical permittivity is from r²SCAN in VASP.", "check_against_measurements": {"summary": "Barriers for holes were compared with 18 photoemission values from three groups, mostly of simple oxides on GaN. A change of insulator within one group's values was 0.63 eV off, against 1.03 eV for predicting no change, but among the metal oxides alone it was hardly better than predicting no change. Barriers for electrons failed the same check (1.6 eV off, no better than no change), and oxynitrides, the interface's own dipole and the other properties are unchecked.", "properties": {"barrier for holes": {"bar": "missed, with an error in a change of 0.63 eV, where 0.5 was allowed and predicting no change gives 1.03", "least_change_taken_as_resolved": "0.65 eV"}}, "failed": {"barrier for electrons": "an error in a change of 1.63 eV, against a bar of 0.50 and 1.60 for predicting no change"}}, "known_limit": "Against 12 measured cases on GaN and SiC, ten of this method's conduction edges were within about 0.8 eV, as often high as low. MgO's was about 3 eV too low, and that of an oxide of Al and Ti 1.5 eV too high. So a change in the barrier for electrons between insulators was no better than predicting none.", "caveats": ["By our own rule, a cell is partly crystallised if its cations' strongest Bragg peak is over half a perfect crystal's. Glassy ones have 0.15 to 0.4 of it, and some lie between.", "The hybrid's gaps of these glasses can miss those of real films by about 2 eV either way. Silica's is 9.9 eV against a measured 8.9 (Afanas'ev and Stesmans, 2000), and MgO's barriers on GaN are 2.3 eV for holes and 0.1 for electrons, against a measured 1.2 and 2.8 (Supardan and colleagues, 2019)."], "quench_ps": 14.1, "partly_crystallised": false, "density_g_cm3": 8.611, "optical_permittivity_zz": 4.162, "gap_ev": {"r2scan": 4.131, "hse06": 5.061, "dielectric_dependent_pbe0": 5.736, "dielectric_dependent_pbe0_with_vibrations": 5.553}, "cations": {"Al": {"anions_around": 4.25, "median_bond_angstrom": 1.799}, "Hf": {"anions_around": 6.406, "median_bond_angstrom": 2.116}}, "largest_force_left_ev_angstrom": 0.046, "structure_from_learned_potential": {"lattice_angstrom": [[10.979, 0.0, 0.0], [0.0, 10.979, 0.0], [0.0, 0.0, 10.979]], "sites_fractional": [["Al", 0.509, 0.9528, 0.59], ["O", 0.6693, 0.3823, 0.6855], ["Hf", 0.5025, 0.2737, 0.1492], ["Hf", 0.691, 0.9132, 0.3223], ["Hf", 0.8805, 0.6768, 0.2635], ["Hf", 0.5785, 0.2105, 0.4206], ["O", 0.607, 0.1709, 0.0292], ["O", 0.5051, 0.1034, 0.5398], ["O", 0.532, 0.8414, 0.2481], ["O", 0.229, 0.4646, 0.2435], ["O", 0.2157, 0.3428, 0.6673], ["O", 0.7669, 0.0705, 0.6392], ["Hf", 0.0397, 0.601, 0.0069], ["O", 0.9458, 0.2875, 0.3096], ["Hf", 0.5542, 0.4947, 0.5962], ["O", 0.1376, 0.6451, 0.6543], ["O", 0.4858, 0.3576, 0.4989], ["Hf", 0.2179, 0.9508, 0.5052], ["O", 0.6179, 0.3495, 0.2771], ["Hf", 0.6237, 0.5396, 0.317], ["Al", 0.5823, 0.3338, 0.813], ["Hf", 0.2518, 0.5343, 0.7226], ["O", 0.7143, 0.7102, 0.3528], ["O", 0.8081, 0.502, 0.264], ["O", 0.7874, 0.8446, 0.6953], ["O", 0.1687, 0.7758, 0.4237], ["Hf", 0.416, 0.9801, 0.1971], ["O", 0.0567, 0.0766, 0.4369], ["O", 0.8731, 0.6329, 0.0886], ["O", 0.3866, 0.1302, 0.0851], ["O", 0.8795, 0.8166, 0.4561], ["Hf", 0.0931, 0.3478, 0.2131], ["O", 0.6341, 0.8836, 0.5062], ["Hf", 0.3498, 0.5666, 0.1385], ["Hf", 0.1725, 0.8227, 0.2316], ["Hf", 0.7218, 0.722, 0.5441], ["O", 0.6303, 0.6442, 0.6993], ["O", 0.0552, 0.6896, 0.1902], ["O", 0.953, 0.3605, 0.5771], ["Hf", 0.2863, 0.1976, 0.7645], ["Hf", 0.7609, 0.4984, 0.0374], ["O", 0.7795, 0.9911, 0.9091], ["Hf", 0.0234, 0.7082, 0.536], ["O", 0.2197, 0.6615, 0.0284], ["N", 0.0331, 0.4223, 0.0601], ["Hf", 0.3634, 0.7057, 0.4446], ["O", 0.6346, 0.5965, 0.1441], ["O", 0.17, 0.2361, 0.8995], ["O", 0.7481, 0.2665, 0.4878], ["N", 0.2591, 0.9117, 0.0905], ["Hf", 0.8328, 0.6929, 0.8091], ["Hf", 0.7921, 0.1876, 0.9741], ["O", 0.6829, 0.7065, 0.9216], ["O", 0.825, 0.0385, 0.3776], ["N", 0.7751, 0.8476, 0.164], ["O", 0.7825, 0.3305, 0.0752], ["O", 0.8664, 0.0912, 0.1123], ["Hf", 0.5267, 0.6089, 0.8569], ["O", 0.1685, 0.3156, 0.4058], ["O", 0.8764, 0.646, 0.6356], ["O", 0.4065, 0.2489, 0.3084], ["Hf", 0.0978, 0.2402, 0.5542], ["Hf", 0.8599, 0.4103, 0.4244], ["O", 0.5384, 0.6464, 0.4782], ["N", 0.4945, 0.9114, 0.0146], ["O", 0.2796, 0.9677, 0.3266], ["O", 0.9737, 0.1397, 0.6459], ["O", 0.6149, 0.4542, 0.9197], ["O", 0.9674, 0.5798, 0.4095], ["Hf", 0.1936, 0.0782, 0.019], ["O", 0.6874, 0.203, 0.8172], ["Hf", 0.6111, 0.7787, 0.0835], ["Al", 0.05, 0.3536, 0.9057], ["O", 0.9141, 0.2754, 0.8512], ["Hf", 0.9053, 0.9175, 0.0338], ["N", 0.4554, 0.6726, 0.0196], ["Hf", 0.9645, 0.0966, 0.2687], ["O", 0.5758, 0.0698, 0.2866], ["O", 0.8745, 0.5336, 0.8874], ["O", 0.3243, 0.5425, 0.5299], ["Hf", 0.5014, 0.0656, 0.9154], ["O", 0.1193, 0.1745, 0.1662], ["O", 0.4522, 0.2363, 0.8223], ["Hf", 0.3364, 0.7972, 0.9573], ["O", 0.0599, 0.8909, 0.5968], ["O", 0.3244, 0.7149, 0.2618], ["O", 0.7146, 0.5134, 0.4875], ["O", 0.44, 0.5228, 0.3025], ["O", 0.316, 0.0381, 0.8666], ["O", 0.9576, 0.7706, 0.917], ["N", 0.3736, 0.8608, 0.5499], ["Al", 0.72, 0.975, 0.7587], ["O", 0.0456, 0.0087, 0.9605], ["O", 0.5573, 0.9714, 0.7534], ["Hf", 0.816, 0.248, 0.6744], ["O", 0.2308, 0.1095, 0.612], ["O", 0.3541, 0.6807, 0.8019], ["O", 0.4489, 0.4695, 0.7495], ["Hf", 0.3322, 0.3961, 0.3926], ["O", 0.0194, 0.9324, 0.206], ["O", 0.4162, 0.4074, 0.0751], ["Hf", 0.9116, 0.9913, 0.5441], ["O", 0.127, 0.4905, 0.8516]]}, "structure_after_r2scan": {"lattice_angstrom": [[10.98, -0.002, -0.061], [-0.002, 10.895, -0.227], [-0.061, -0.227, 11.095]], "sites_fractional": [["Al", 0.5111, 0.9548, 0.5886], ["O", 0.6591, 0.3781, 0.6762], ["Hf", 0.5332, 0.2692, 0.1475], ["Hf", 0.6908, 0.9146, 0.3237], ["Hf", 0.8803, 0.6749, 0.2676], ["Hf", 0.5823, 0.2099, 0.4232], ["O", 0.6121, 0.1479, 0.0224], ["O", 0.509, 0.103, 0.537], ["O", 0.5307, 0.8495, 0.2432], ["O", 0.2369, 0.452, 0.2281], ["O", 0.2106, 0.3442, 0.6758], ["O", 0.7775, 0.0672, 0.6441], ["Hf", 0.035, 0.602, 0.0142], ["O", 0.9447, 0.2868, 0.3122], ["Hf", 0.5447, 0.4962, 0.5918], ["O", 0.1382, 0.6419, 0.6503], ["O", 0.4793, 0.3512, 0.497], ["Hf", 0.2217, 0.9528, 0.5017], ["O", 0.6259, 0.3514, 0.2942], ["Hf", 0.6255, 0.5437, 0.3184], ["Al", 0.5774, 0.3314, 0.803], ["Hf", 0.2478, 0.5328, 0.7243], ["O", 0.7145, 0.714, 0.3542], ["O", 0.808, 0.5025, 0.2681], ["O", 0.7746, 0.836, 0.7063], ["O", 0.1689, 0.7754, 0.42], ["Hf", 0.4141, 0.9904, 0.1978], ["O", 0.0609, 0.0801, 0.4347], ["O", 0.8682, 0.631, 0.0928], ["O", 0.3932, 0.1326, 0.0804], ["O", 0.8795, 0.8171, 0.4648], ["Hf", 0.0856, 0.3523, 0.213], ["O", 0.6363, 0.8863, 0.5071], ["Hf", 0.3592, 0.562, 0.1397], ["Hf", 0.1772, 0.8172, 0.2259], ["Hf", 0.7206, 0.7241, 0.5482], ["O", 0.6294, 0.6408, 0.6999], ["O", 0.0532, 0.6825, 0.1968], ["O", 0.9531, 0.3684, 0.5763], ["Hf", 0.2813, 0.1957, 0.7671], ["Hf", 0.7517, 0.5015, 0.0306], ["O", 0.7842, 0.9954, 0.9081], ["Hf", 0.0248, 0.7101, 0.5364], ["O", 0.2166, 0.6671, 0.0441], ["N", 0.0211, 0.4204, 0.0616], ["Hf", 0.3614, 0.7006, 0.445], ["O", 0.6312, 0.5963, 0.1463], ["O", 0.1684, 0.2389, 0.9038], ["O", 0.7535, 0.2613, 0.491], ["N", 0.2603, 0.9177, 0.0941], ["Hf", 0.8303, 0.6856, 0.8081], ["Hf", 0.7913, 0.1885, 0.973], ["O", 0.6837, 0.6985, 0.9266], ["O", 0.831, 0.0367, 0.3759], ["N", 0.7737, 0.8504, 0.1654], ["O", 0.7339, 0.3308, 0.0756], ["O", 0.8696, 0.0996, 0.1122], ["Hf", 0.5245, 0.61, 0.8526], ["O", 0.1709, 0.3234, 0.4052], ["O", 0.8799, 0.6469, 0.6355], ["O", 0.4178, 0.241, 0.298], ["Hf", 0.0997, 0.2499, 0.5514], ["Hf", 0.8552, 0.4097, 0.4269], ["O", 0.5388, 0.6504, 0.4797], ["N", 0.4903, 0.9046, 0.0069], ["O", 0.2816, 0.9687, 0.3262], ["O", 0.9789, 0.1513, 0.6423], ["O", 0.611, 0.457, 0.9074], ["O", 0.9705, 0.5787, 0.4092], ["Hf", 0.1933, 0.0806, 0.0191], ["O", 0.691, 0.2099, 0.8151], ["Hf", 0.6077, 0.7789, 0.084], ["Al", 0.0497, 0.3551, 0.9076], ["O", 0.9131, 0.2757, 0.8555], ["Hf", 0.9036, 0.9194, 0.0353], ["N", 0.4529, 0.6675, 0.0178], ["Hf", 0.9667, 0.0961, 0.2687], ["O", 0.587, 0.0754, 0.2831], ["O", 0.8695, 0.5286, 0.887], ["O", 0.3313, 0.5394, 0.5317], ["Hf", 0.493, 0.0584, 0.9133], ["O", 0.1186, 0.1787, 0.1666], ["O", 0.4497, 0.233, 0.8187], ["Hf", 0.3323, 0.7931, 0.961], ["O", 0.0649, 0.897, 0.5948], ["O", 0.329, 0.7127, 0.2626], ["O", 0.7114, 0.5157, 0.4891], ["O", 0.4407, 0.525, 0.3067], ["O", 0.307, 0.0378, 0.8644], ["O", 0.9542, 0.7646, 0.9225], ["N", 0.3744, 0.8611, 0.5489], ["Al", 0.7218, 0.9777, 0.7593], ["O", 0.046, 0.0048, 0.963], ["O", 0.5587, 0.9758, 0.75], ["Hf", 0.8161, 0.2517, 0.6759], ["O", 0.2326, 0.1142, 0.6081], ["O", 0.3482, 0.6823, 0.8033], ["O", 0.4427, 0.4696, 0.7449], ["Hf", 0.3381, 0.3877, 0.3796], ["O", 0.0215, 0.9298, 0.2017], ["O", 0.4416, 0.403, 0.0849], ["Hf", 0.9208, 0.9984, 0.5395], ["O", 0.1263, 0.4956, 0.8596]]}, "run_times": ["r²SCAN and HSE06 on the channel's crystal in our DFT code (4 atoms): 11 s on 16 vCPUs (Intel Xeon).", "melt, quench and vibrations of the glass with PET-MAD, 6 runs (103 atoms): 1,560 to 2,195 s each on 4 vCPUs (AMD EPYC).", "r²SCAN relaxation of the glass in our DFT code, 6 runs (103 atoms): 261 to 811 s each on 16 vCPUs (Intel Xeon).", "levels of the glass in our DFT code, once with HSE06 and twice with dielectric-dependent PBE0, 6 runs (103 atoms): 676 to 2,539 s each on 16 vCPUs (Intel Xeon).", "melt and quench of the insulator on the channel with PET-MAD, 10 runs (285 atoms): 1,154 to 3,133 s each on 16 vCPUs (AMD EPYC).", "r²SCAN relaxation of the stack in our DFT code, 10 runs (375 atoms): 382 to 754 s each on 16 vCPUs (Intel Xeon)."]}